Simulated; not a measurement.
{"material": "amorphous SiO₂/largely crystalline HfO₂ with an oxide layer of Bi", "family": "dipole layers between amorphous silica and largely crystalline hafnia", "design": {"dopant": "Bi", "codopant": null, "share": 50}, "added_cations_1e14_per_cm2": {"Bi": 7.26}, "method": "Learned potentials made this structure. NEP89 quenched the two films, and PET-MAD relaxed them, and then, with every mass set to 25 u, melted the middle of the stack at 5000 K, held it at 3200 K for 4.5 ps, cooled it to 1400 K in 9 ps and then to 100 K, and relaxed it. r²SCAN at 500 eV (PAW, Γ point, dipole correction) then relaxed it for up to 12 steps, towards 0.12 eV/Å. Atoms tagged 0 stayed where the potentials put them, and those tagged 2 moved as one body. The undoped stacks' and crystalline oxides' values were calculated beforehand in the DFT code, with the same PAW files. A threshold shift is the vacuum step of a blank, which is the same stack with a layer of HfO₂, less this stack's.", "check_against_measurements": "This method missed its check: for six elements, differences between mean shifts were 0.32 V off, where 0.25 was allowed and predicting no change gives 0.44. That supports a large change's direction, and not its size. The other quantities are unchecked. No measured shift was compared for Bi.", "limits": "There is no silicon channel, gate metal or fixed charge, and the layer was put at the interface by hand. The potentials have no explicit long-range electrostatics. PET-MAD's energies favour large dipoles more than r²SCAN's do, so it probably exaggerates differences between layers. The slab's free faces can set its gap. The melt's height is fixed by an assumed volume for each oxide, which the added thickness mostly repeats.", "note": "This is one small glass. Its step scatters from glass to glass by 0.6 to 1.2 V, depending on the layer, so only the mean of many is a prediction. A state's shares are as the DFT code divides it among the atoms, and another division would give other shares.", "zero_of_the_shifts": "The blank only adds HfO₂ to HfO₂, which should shift nothing, yet its vacuum step lies 0.26 ± 0.05 V from that of the stack with no layer, for an unknown cause. So the zero of these shifts is unsure by about that much, and those from the blank were mostly more negative than the measured ones.", "threshold_shift_of_all_cells_V": {"mean": -0.673, "standard_error": 0.064, "cells": 128, "mean_from_the_stack_with_no_layer": -0.408}, "r2SCAN": {"vacuum_step_hafnia_less_silica_eV": -0.382, "slab_gap_eV": 3.248, "highest_filled_state_shares": {"Si": 0.0, "O": 0.83, "Hf": 0.05, "Bi": 0.13}, "lowest_empty_state_shares": {"Si": 0.01, "O": 0.42, "Hf": 0.05, "Bi": 0.52}, "threshold_shift_V": -1.245, "largest_force_left_eV_per_angstrom": 0.113, "dopants": {"Bi": {"effective_coordination_number": 3.48, "oxygen_bond_angstrom": 2.17, "share_of_its_oxygens_on_Si": 0.3, "share_of_its_oxygens_on_Hf": 0.61}}, "Si_O_Si_bridges": 44, "oxygens_on_one_Si": 8, "O_O_bonds": 0}, "structure_from_the_learned_potentials": {"cell_angstrom": [10.5, 10.5, 30.0], "elements": "Si Si O O Si O O Si O Si Si Si O O O O Si Si O O O O Si O O O O O Si O Si O O O O O Si O Si O Si O O O O O O O O O Si O Si Si Si Si O Si O O O O O Si Si O O O O O O Si O O O O O O Hf O O O O O Hf O O Hf O Hf O O Hf O O O Hf Hf O Hf Hf O O Hf O O O O Hf Hf O Hf Hf Hf O O O O Hf O O O O O O O Hf O Hf Hf O O Hf O O O O Hf Hf Hf O Hf O O Bi Bi O O Bi O Bi Bi O Bi O O O O O O O O Bi Bi", "tags": "10011110111001011101001010100101101010011100011111101000111000010011101011221221211222222111112112122221121222212121111222111111212221212121112211111111111111111111", "positions_angstrom": [[6.476, 3.551, 13.682], [10.06, 7.42, 6.457], [2.42, 7.739, 7.595], [3.676, 8.058, 9.936], [5.747, 0.872, 15.147], [0.927, 3.406, 9.757], [8.069, 5.706, 10.445], [6.4, 3.985, 7.003], [5.665, 10.287, 11.006], [3.047, 1.657, 11.869], [8.511, 1.601, 12.233], [7.18, 6.887, 6.15], [9.618, 8.591, 7.508], [4.454, 2.177, 11.234], [2.889, 2.609, 8.519], [0.708, 9.498, 10.004], [10.209, 3.351, 10.775], [7.709, 4.288, 9.748], [6.654, 5.325, 6.06], [10.234, 4.792, 11.56], [2.307, 5.9, 5.799], [6.117, 7.909, 5.42], [5.076, 3.65, 11.164], [0.992, 3.598, 6.993], [4.114, 4.443, 10.141], [8.722, 7.001, 5.591], [10.169, 7.294, 10.754], [6.251, 1.048, 8.567], [8.091, 9.01, 7.873], [5.356, 4.182, 12.679], [3.432, 8.661, 8.445], [2.119, 1.043, 10.694], [2.393, 2.832, 12.752], [0.709, 1.144, 8.44], [7.825, 1.09, 10.872], [4.889, 4.062, 7.572], [9.257, 6.169, 11.467], [2.571, 5.163, 8.274], [4.986, 8.916, 6.045], [1.953, 8.073, 11.888], [1.609, 0.194, 9.42], [10.318, 9.299, 12.542], [0.806, 8.001, 5.552], [0.138, 6.085, 7.217], [6.625, 2.439, 6.422], [5.84, 10.368, 13.804], [8.511, 0.594, 13.447], [8.896, 6.538, 12.964], [10.022, 2.175, 11.878], [8.937, 3.274, 9.838], [3.496, 7.685, 11.512], [2.778, 10.134, 8.438], [0.517, 8.564, 11.307], [1.266, 2.675, 8.328], [3.678, 4.028, 8.639], [6.469, 0.862, 6.942], [3.678, 6.177, 12.002], [4.952, 10.059, 12.471], [6.485, 3.567, 10.451], [7.447, 4.266, 8.202], [7.717, 10.283, 6.886], [4.834, 8.659, 7.651], [3.55, 8.438, 5.358], [6.807, 0.254, 9.931], [1.484, 5.181, 7.048], [7.299, 7.582, 7.636], [9.4, 2.741, 15.576], [7.694, 9.494, 9.375], [4.336, 0.717, 15.926], [5.354, 0.035, 6.017], [4.554, 8.5, 12.435], [2.321, 7.546, 5.98], [2.561, 7.871, 20.978], [1.595, 0.851, 17.031], [3.665, 4.334, 24.591], [6.11, 7.829, 24.638], [7.829, 0.86, 21.032], [6.43, 6.077, 22.826], [7.547, 0.829, 23.106], [5.101, 4.263, 20.784], [3.709, 6.074, 22.63], [10.062, 9.742, 15.538], [7.962, 9.87, 18.946], [8.964, 9.576, 22.63], [7.547, 4.328, 23.112], [8.918, 7.829, 24.587], [3.664, 0.83, 24.582], [2.298, 7.826, 23.108], [6.105, 0.824, 24.631], [1.349, 4.305, 19.269], [5.365, 5.894, 18.923], [0.218, 2.526, 18.992], [9.236, 9.573, 20.47], [1.605, 4.262, 17.202], [8.911, 0.831, 24.583], [8.001, 5.831, 18.773], [1.388, 7.866, 19.267], [10.212, 6.077, 24.215], [10.348, 0.796, 20.772], [2.298, 4.328, 23.112], [4.963, 9.575, 24.21], [6.429, 2.579, 22.824], [1.184, 9.578, 22.828], [6.541, 4.225, 19.225], [2.767, 2.468, 18.879], [6.109, 4.324, 24.642], [1.446, 7.849, 17.039], [8.957, 2.582, 22.63], [4.961, 6.075, 24.218], [2.295, 0.829, 23.111], [3.708, 2.585, 22.632], [9.194, 6.049, 20.399], [7.55, 7.826, 23.112], [4.023, 2.552, 20.552], [1.179, 6.076, 22.821], [6.673, 4.093, 17.165], [5.057, 7.834, 20.669], [7.979, 2.391, 18.925], [9.263, 2.562, 20.506], [8.916, 4.334, 24.588], [3.711, 9.574, 22.626], [1.178, 2.577, 22.821], [2.554, 0.855, 20.941], [7.846, 7.808, 20.867], [2.573, 4.218, 20.921], [7.83, 4.29, 20.903], [0.833, 5.948, 16.592], [2.621, 9.568, 19.022], [10.21, 9.576, 24.217], [4.025, 6.032, 20.49], [0.86, 7.825, 24.638], [0.854, 0.829, 24.64], [4.96, 2.577, 24.217], [5.399, 2.481, 18.969], [0.858, 4.325, 24.638], [5.31, 9.804, 18.956], [3.667, 7.828, 24.58], [3.964, 9.6, 20.521], [10.209, 2.578, 24.215], [1.309, 0.752, 19.298], [5.774, 2.412, 14.557], [6.546, 0.833, 19.45], [6.434, 9.576, 22.818], [8.957, 6.079, 22.63], [3.103, 2.385, 16.743], [8.945, 1.232, 16.856], [5.113, 0.841, 20.934], [9.413, 5.674, 16.007], [7.296, 5.866, 16.557], [3.555, 0.362, 12.712], [6.514, 7.924, 19.106], [8.801, 9.093, 13.926], [2.593, 6.094, 19.091], [2.058, 5.042, 12.74], [7.732, 2.954, 12.793], [7.25, 4.707, 14.52], [10.344, 4.38, 20.666], [0.162, 6.046, 18.677], [0.143, 9.599, 18.92], [10.346, 7.756, 20.61], [1.519, 5.68, 14.733], [7.021, 0.595, 16.109], [1.643, 9.586, 15.798], [9.423, 4.355, 14.271]]}, "structure_after_r2SCAN": {"cell_angstrom": [10.5, 10.5, 30.0], "elements": "Si Si O O Si O O Si O Si Si Si O O O O Si Si O O O O Si O O O O O Si O Si O O O O O Si O Si O Si O O O O O O O O O Si O Si Si Si Si O Si O O O O O Si Si O O O O O O Si O O O O O O Hf O O O O O Hf O O Hf O Hf O O Hf O O O Hf Hf O Hf Hf O O Hf O O O O Hf Hf O Hf Hf Hf O O O O Hf O O O O O O O Hf O Hf Hf O O Hf O O O O Hf Hf Hf O Hf O O Bi Bi O O Bi O Bi Bi O Bi O O O O O O O O Bi Bi", "tags": "10011110111001011101001010100101101010011100011111101000111000010011101011221221211222222111112112122221121222212121111222111111212221212121112211111111111111111111", "positions_angstrom": [[6.457, 3.391, 13.642], [10.06, 7.42, 6.457], [2.42, 7.739, 7.595], [3.691, 8.032, 9.915], [5.816, 0.703, 15.117], [0.917, 3.391, 9.76], [7.935, 5.594, 10.5], [6.4, 3.985, 7.003], [5.648, 10.274, 10.991], [2.994, 1.625, 11.829], [8.538, 1.492, 12.22], [7.18, 6.887, 6.15], [9.618, 8.591, 7.508], [4.334, 2.123, 11.061], [2.889, 2.609, 8.519], [0.7, 9.386, 9.885], [10.173, 3.303, 10.75], [7.662, 4.187, 9.752], [6.654, 5.325, 6.06], [10.147, 4.746, 11.515], [2.307, 5.9, 5.799], [6.117, 7.909, 5.42], [5.046, 3.551, 11.112], [0.992, 3.598, 6.993], [4.136, 4.456, 10.127], [8.722, 7.001, 5.591], [10.036, 7.214, 10.605], [6.251, 1.048, 8.567], [8.091, 9.01, 7.873], [5.309, 3.991, 12.647], [3.432, 8.661, 8.445], [2.034, 0.924, 10.73], [2.346, 2.821, 12.679], [0.709, 1.144, 8.44], [7.872, 0.996, 10.845], [4.889, 4.062, 7.572], [9.175, 6.118, 11.424], [2.571, 5.163, 8.274], [4.986, 8.916, 6.045], [1.859, 7.83, 11.736], [1.571, 0.143, 9.398], [10.286, 9.213, 12.389], [0.806, 8.001, 5.552], [0.138, 6.085, 7.217], [6.625, 2.439, 6.422], [5.896, 10.247, 13.748], [8.577, 0.495, 13.436], [8.894, 6.536, 12.922], [10.022, 2.13, 11.853], [8.92, 3.205, 9.792], [3.469, 7.614, 11.477], [2.778, 10.134, 8.438], [0.451, 8.436, 11.168], [1.266, 2.675, 8.328], [3.678, 4.028, 8.639], [6.469, 0.862, 6.942], [3.769, 6.149, 12.033], [4.937, 10.041, 12.455], [6.448, 3.394, 10.392], [7.447, 4.266, 8.202], [7.717, 10.283, 6.886], [4.834, 8.659, 7.651], [3.55, 8.438, 5.358], [6.797, 0.227, 9.922], [1.484, 5.181, 7.048], [7.299, 7.582, 7.636], [9.351, 2.679, 15.547], [7.665, 9.458, 9.365], [4.413, 0.468, 15.886], [5.354, 0.035, 6.017], [4.407, 8.529, 12.421], [2.321, 7.546, 5.98], [2.607, 7.558, 20.808], [1.686, 0.613, 16.909], [3.704, 4.01, 24.426], [6.15, 7.504, 24.474], [7.854, 0.559, 20.851], [6.469, 5.752, 22.662], [7.586, 0.504, 22.942], [5.142, 3.948, 20.624], [3.748, 5.749, 22.466], [10.219, 9.545, 15.392], [7.986, 9.554, 18.795], [9.003, 9.252, 22.465], [7.587, 4.003, 22.948], [8.957, 7.504, 24.423], [3.703, 0.505, 24.417], [2.338, 7.501, 22.944], [6.145, 0.5, 24.467], [1.375, 3.997, 19.121], [5.392, 5.576, 18.752], [0.217, 2.218, 18.816], [9.272, 9.267, 20.315], [1.63, 3.988, 17.04], [8.951, 0.506, 24.418], [8.026, 5.482, 18.63], [1.415, 7.566, 19.124], [10.251, 5.752, 24.051], [10.382, 0.496, 20.614], [2.338, 4.003, 22.948], [5.003, 9.25, 24.045], [6.468, 2.254, 22.66], [1.223, 9.253, 22.664], [6.559, 3.902, 19.064], [2.769, 2.208, 18.758], [6.148, 3.999, 24.477], [1.493, 7.558, 16.902], [8.997, 2.257, 22.466], [5.0, 5.75, 24.053], [2.335, 0.504, 22.946], [3.748, 2.26, 22.467], [9.225, 5.738, 20.249], [7.589, 7.502, 22.947], [4.055, 2.244, 20.405], [1.219, 5.751, 22.656], [6.662, 3.797, 17.0], [5.096, 7.523, 20.494], [8.004, 2.078, 18.731], [9.284, 2.256, 20.353], [8.955, 4.01, 24.423], [3.751, 9.25, 22.461], [1.218, 2.252, 22.656], [2.596, 0.539, 20.773], [7.874, 7.492, 20.699], [2.61, 3.919, 20.762], [7.862, 3.949, 20.738], [0.82, 5.686, 16.495], [2.653, 9.263, 18.852], [10.25, 9.251, 24.053], [4.053, 5.72, 20.323], [0.9, 7.5, 24.473], [0.894, 0.504, 24.475], [5.0, 2.252, 24.052], [5.392, 2.167, 18.776], [0.898, 4.0, 24.474], [5.337, 9.488, 18.784], [3.707, 7.503, 24.416], [3.993, 9.29, 20.359], [10.249, 2.253, 24.05], [1.337, 0.45, 19.148], [5.787, 2.251, 14.541], [6.564, 0.524, 19.264], [6.474, 9.251, 22.654], [8.997, 5.754, 22.465], [3.207, 2.162, 16.651], [9.033, 1.094, 16.775], [5.157, 0.53, 20.756], [9.387, 5.551, 15.91], [7.235, 5.626, 16.477], [3.596, 0.426, 12.746], [6.55, 7.648, 18.933], [8.856, 8.958, 13.867], [2.617, 5.784, 18.927], [2.044, 5.012, 12.577], [7.703, 2.816, 12.741], [7.21, 4.593, 14.42], [10.379, 4.069, 20.509], [0.179, 5.753, 18.533], [0.176, 9.297, 18.772], [10.376, 7.447, 20.46], [1.397, 5.435, 14.562], [7.087, 0.425, 16.074], [1.768, 9.337, 15.712], [9.414, 4.244, 14.196]]}, "run_times": ["melt and quench of 2 cells with the learned potential PET-MAD, 64 runs (164 atoms): 2,056 to 6,137 s each on 4 vCPUs (AMD EPYC, Intel Xeon).", "r²SCAN relaxation, 128 runs (164 atoms): 102 to 1,683 s each on 16 vCPUs (AMD EPYC, Intel Xeon).", "HSE06 single point, 4 runs (164 atoms): 392 to 1,036 s each on 16 vCPUs (AMD EPYC, Intel Xeon)."]}